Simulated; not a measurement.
{"formula": "Tb3WO6(BO3)", "space_group": "P6_3", "property": "point defect", "of": {"defect": "Zr on Tb's site"}, "method": {"name": "r²SCAN supercell at one k-point, searched from several starting structures in PBEsol, corrected for its size, and set against HSE06's band edges", "program": "VASP 6.6.1, with our DFT code for the band edges and the permittivity, and pydefect 0.10.1 for the correction"}, "notes": ["Charges from +1 to −1 were calculated, in a supercell of 84 atoms whose images lie 10.0 Å apart. There, at one mean-value k-point, away from Γ, VASP relaxed eleven defect structures with PBEsol, and then, with r²SCAN, the best at each charge that the defect held. A relaxation stops, often at its first step in the second functional, once it is predicted to gain under 4 meV more in the first or 8 meV in the second, and that gain is counted. One that runs out of steps may have up to 50 meV left. The size correction (after Kumagai and Oba) uses a static permittivity of 14.2 to 15.8 by axis.", "Only the nearest neighbours are listed, so longer bonds may be left out. In such a compound of W, HSE06's gap may be too wide as well as too narrow, and the levels' depths err with it. The edges' error also passes into the formation energies of charged states, and of those with a shallow or localised carrier.", "The remaining notes are on the crystal's structure and ground state.", "Tb is calculated as trivalent, with its 4f electrons held in the core, so their moment and levels are left out. Its PAW file is pslibrary's, regenerated with an added f projector that was set by agreement with VASP.", "Tb's filled 4f level can really lie above the anions' bands, and narrow the gap greatly.", "The gap in r²SCAN is usually too narrow, unless a real 4f level lies inside it.", "The ground state's values with spin–orbit coupling are our DFT code's without it, plus the changes that VASP finds in r²SCAN, since our DFT code can't add it with our PAW files that hold 4f electrons in the core."], "caution": "Some of these results are doubtful; see the notes after them.", "structure": {"cell": {"a": 8.478, "c": 5.363}, "sites": [["Tb", "6c", 0.0833, 0.358, 0], ["W", "2b", "1/3", "2/3", 0.458], ["B", "2a", 0, 0, 0.3368], ["O", "6c", 0.0523, 0.181, 0.3462], ["O", "6c", 0.1337, 0.619, 0.2245], ["O", "6c", 0.1977, 0.7315, 0.6653]], "relaxed_in": "r²SCAN", "starting_structure": "a calculated one from the Materials Project"}, "values": {"host_band_gap_eV": 4.86, "stable_charges": [1, 0], "further_charges_may_be_stable": true, "transition_levels": [{"charges": "+1/0", "above_valence_band_eV": 3.95, "below_conduction_band_eV": 0.91, "kind": "electron localised at the defect"}], "formation_energy_with_fermi_level_at_valence_band_top_eV": {"+1": -3.04, "0": 0.91, "-1": 6.39}, "formation_energy_with_fermi_level_in_mid_gap_eV": -0.61, "growth_for_these_energies": {"favours_the_defect": "most", "chemical_potentials_from_elements_at_0_K_eV": {"Zr": -4.92, "Tb": -5.55}, "in_equilibrium_with": ["solid Tb₂WO₆ from the Materials Project", "solid WO₂ from the Materials Project", "solid ZrO₂ from the Materials Project"]}, "unpaired_electrons_outside_4f_shells": {"+1": 0, "0": 1}, "capture_of_a_carrier": {"charge_before": 0, "captures": "hole", "zero_phonon_line_eV": 3.95, "relaxation_energy_eV": 0.93, "mean_phonon_energy_meV": 76, "huang_rhys_factor": 12.3, "classical_barrier_to_nonradiative_capture_eV": 2.43, "emission_peak_if_radiative_eV": 3.01, "emission_width_at_300_K_eV": 0.66}}, "ground_state": {"method": "r²SCAN", "program": "our DFT code", "energy_above_hull_meV_per_atom": 3, "magnetic_order_without_4f_moments": "none"}, "notes_on_the_results": {"notes": ["Aligned by the mean electrostatic potential, HSE06's valence-band top lies 0.74 eV below r²SCAN's, and its conduction-band bottom 0.40 eV above r²SCAN's, whose gap is 3.72 eV with the supercell's settings. These values leave out spin–orbit coupling, which narrows the ground state's gap by 0.06 eV. The 4f electrons of Tb are held in the core, so any band edge, level or trapping that they would bring is left out. Unless it is said below, a deep level stays put while those edges move, so its depth changes by that edge's shift.", "At the level (+1/0) the electron is localised on a single W (one with 6 O neighbours). Its energy is taken from the orbital that it fills, in the distorted cell with that orbital empty, since r²SCAN would spread it out, and moves with the conduction-band bottom from r²SCAN to HSE06. It isn't known whether the defect can turn negative, since no starting structure put a second electron into the first one's distortion.", "At a charge of +1, it has 8 O at 2.11 to 2.66 Å, where Tb had 8 O at 2.26 to 2.60 Å. At a charge of 0 the defect has the localised electron. 69% of its orbital is on one W. The W's 6 bonds to O, of 1.85 to 2.05 Å, lengthen by between 0.00 and 0.12 Å.", "At a charge of −1 it or the atoms near it can rearrange, but the best such structure that was found misses being stable by 0.62 eV where it comes nearest: it has 6 O at 2.04 to 2.35 Å, where Tb had 8 O at 2.26 to 2.60 Å (of which 2 O are now 3.17 to 3.29 Å away), and lies 0.5 Å off the site.", "The competing phases have Tb only as trivalent, so a real phase with another valence could raise the defect's least cost. These energies put the crystal 3 meV per atom above its competing phases of other formulas, which is within the functional's error, so it is taken as level with them, which narrows the chemical potentials' range or fixes them.", "At a charge of 0 the defect can capture a hole from the valence-band top, which frees 3.95 eV. The atoms then move, by 2.3 amu^½ Å in mass-weighted distance, and give 0.93 eV to phonons, so the emission peaks at 3.01 eV. Of that relaxation, 0.30 eV is the correction for the cell's size, mostly for the ions' polarisation beyond it. The motion and its forces are only those within the cell. By the forces that set off that motion, the phonons' mean energy is 76 meV, and so the Huang–Rhys factor is 12. That makes the band 0.63 eV wide at half its height in the cold, and 0.66 eV at 300 K. The two states' parabolas cross 2.4 eV up, which is the classical barrier to capture without light. Any error in HSE06's gap passes into these energies. Stiff modes rule the phonons' mean energy, so the Huang–Rhys factor is a lower bound. This isn't the light of a transition within Zr's own d or f shells, which wasn't calculated. The hole is taken from its band's edge, though by this method it first traps itself in this crystal, by 0.75 eV, which would lower the zero-phonon line by as much. In our tests in GaN, this method's emission peaks were 0.15 to 0.9 eV too low.", "Where Zr has a partly filled d or f shell, its levels are less sure, since r²SCAN misplaces such a shell. At a charge of −1 the extra electrons spread widely from each of the search's usual starting structures that settled in PBEsol, whose conduction band lies too low. So four distorted starting structures were relaxed again at a k-point where that band lies 0.20 eV higher. The lowest structure that kept those electrons localised was relaxed in r²SCAN at the usual k-point, and kept them there too.", "By this method an electron also traps itself in the perfect crystal, by 0.55 eV, so no more than the rest of its depth binds it to the defect.", "O₂ is taken as no richer than at 1000 K and 1 bar, and all else is at 0 K. With the Fermi level less than 3.04 eV above the valence-band top its energy is below zero, so it would form until it had pushed the Fermi level back."], "on_the_method": {"known_error": "Twenty donors' levels were 0.15 eV from measured ones on average, but the seven deeper than 0.1 eV were 0.4 off and the worst 1.4; formation energies were 0.5 eV off for Schottky and Frenkel pairs, nearly all in halides, and a like calculation of neutral oxygen vacancies was 0.8 eV off."}}, "run_times": {"this_property": ["Our DFT code, r²SCAN single point (28 atoms, 45 k-points): 21 s on 4 vCPUs (AMD EPYC).", "Our DFT code, HSE06 single point with band energies (28 atoms, 36 k-points, bands at 2 k-points): 3.3 min on 16 vCPUs (Intel Xeon).", "Our DFT code, r²SCAN single point with band energies (28 atoms, 96 k-points, bands at 4 k-points): 22 s on 4 vCPUs (Intel Xeon).", "Our DFT code, r²SCAN DFPT Γ-point phonons, permittivity and Born charges with their ground state (28 atoms, 45 k-points): 39 min on 4 vCPUs (AMD EPYC 9R45).", "pydefect, finite-size charge corrections, 16 runs: 2 to 6 s each on 4 vCPUs, summing to 49 s.", "Its runs, timed or not, include those on the perfect crystal, and any on an element, but not those behind its hull of competing phases."]}}